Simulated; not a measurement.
{"formula": "BAs", "crystal": "BAs", "space_group": "F-43m", "property": "how much a point defect lowers the lattice thermal conductivity", "of": {"defect": "Y on B's site", "site": "4a (0, 0, 0)", "charge": 0, "unpaired_electrons": 0, "guest's_distance_from_that_site_in_r²SCAN_Å": 1.01, "masses_amu": {"Y": 88.9, "B": 10.8}, "1e20_per_cm3_as_percent_of_the_atoms": 0.14}, "series": ["Defects on B's site in BAs, at a charge of 0, as scatterers of heat", "Y on B's site in BAs, at each charge, as a scatterer of heat", "Y on B's site in different crystals, at a charge of 0, as a scatterer of heat"], "method": {"programs": "VASP 6.6.1 for the forces, phono3py 4.13 for three-phonon scattering and the Boltzmann equation, FourPhonon 1.3 for four-phonon scattering, and our own scripts for the sum over the three lowest branches, isotope scattering (by Tamura's formula), relaxations, force constants and T-matrix", "steps": ["The defect's spin and starting structure were taken from a separate search of ours in VASP, among several structures.", "It was relaxed in r²SCAN in supercells of 64 and 216 sites, and from r²SCAN's structure in HSE06 and in PBEsol in 64, each at that method's own lattice constants. Since one k-point can distort a defect in the small supercell, r²SCAN relaxed it there with 4 symmetric ones, and the force that one alone then leaves was taken out of the other two methods' relaxations. Its distances and stretching constants are given for the large supercell in r²SCAN, and for the small one in the other two.", "In each of those, force constants were calculated for the guest and its first neighbours, and for any far-moved or spin-bearing atoms and their neighbours, by moves of ±0.02 Å, with symmetry used for equivalent atoms. In r²SCAN's small supercell that was done for the nearest 20 atoms, out to about the second neighbours, and every method takes the outer ones' part from there. HSE06 and PBEsol take the change from the small supercell to the large one from r²SCAN. Further out, to about 9 Å, the change in the force constants comes from the defect's strain and the pure crystal's third-order constants.", "Each phonon's rate of scattering is the T-matrix's, which holds to all orders for one defect in an endless crystal (after Mingo and others, 2010). It's averaged over the defect's orientations, multiplied by the concentration, and added to the phonon's other rates. A rate that is given for a frequency is a weighted mean over the phonons within about 12% of it, each scaled to it as the fourth power (or within about 20% and as the square, for the pure crystal's). So near a sharp resonance it can be far from the rate at that very frequency. Mass and bonds interfere, so their separate parts don't add up to the whole. A resonance here is a frequency at which one scattering channel's phase shift rises through an odd multiple of π/2, where that channel scatters as strongly as it can. It may be sharp or very broad, and is counted only if the shift goes on by at least 0.1π before it falls back. The shifts are found with the crystal's spectrum smoothed over about 0.2% of its highest frequency, so a resonance that needs a sharper feature of that spectrum, such as a flat band's edge, isn't counted. In 200 tests on coarser grids of frequencies and wavevectors, 96% gave the same result within 3%. In the others the lowest resonance moved by up to 60%, or was found on only one grid.", "The pure crystal was relaxed in each method, at 0 K and with no thermal expansion. HSE06's was relaxed in r²SCAN with the hybrid's change in the forces and stress added, as found in a supercell of 64 atoms.", "Its harmonic force constants come from moving each atom by ±0.02 Å, in r²SCAN in a supercell of 216 atoms. HSE06's and PBEsol's are those, plus the method's own difference from r²SCAN in 64 atoms. Each supercell has one k-point, away from Γ, and a cutoff of 420 eV. The dipoles' long-range part has VASP's Born charges in PBEsol, and the electronic permittivity in r²SCAN from our DFT code.", "Its third- and fourth-order constants were fitted to the forces in small, randomly shaken supercells, in r²SCAN and in PBEsol. HSE06 has no fit of its own. It takes r²SCAN's, with the third order multiplied by 1.04, the ratio of the two methods' cubic forces in one shaken supercell.", "The conductivity is the lattice's alone, with three-phonon, four-phonon and natural isotope scattering, and is a mean over directions unless one is named. Relaxation times were summed over a mesh of 29,791 wavevectors, except in the three lowest branches, which our own script summed over 6,000 distinct ones that crowd towards Γ. There the three- and four-phonon rates are interpolated, with the three-phonon ones near Γ calculated on meshes two and four times as fine. For longer waves than were calculated, both are taken to fall as the square of the frequency. What the full solution of the Boltzmann equation adds to the relaxation times' result was taken from a mesh of 9,261 wavevectors, and the tunnelling between branches was added."], "known_error": "This method missed our pass mark against measurements at 300 K. For 11 impurities that give few free carriers, r²SCAN's added thermal resistivity is typically off by a factor of 1.6, either way, where the mark was 1.5. The worst three are off by 2.5 to 3, and the conductivity itself typically by 22%. Of 21 pairs of their samples that differ clearly, 15 are in the right order. A twelfth impurity gave no result. The change in the force constants is cut off beyond the nearest atoms, in every method alike. Against r²SCAN's own forces for a frozen sound wave, on ten dopants, that put the bonds' part of the scattering off by about 10% in the middle of the acoustic band, and by a typical factor of 1.5 (2.7 at worst) at the lowest frequencies tested, either way. Against published calculations of 12 defects, r²SCAN's added resistivity is within 40% for nine. For three shallow dopants it's about two to four times smaller than theirs, which we haven't explained."}, "results": {"r²SCAN": {"mean_conductivity_at_300_K_W_per_m_K": {"pure": 1450, "1e17 per cm³": 1390, "1e18 per cm³": 1050, "1e19 per cm³": 362, "1e20 per cm³": 86.7, "1e21 per cm³": 25.6}, "defects_per_cm3_that_lower_it_by": {"a tenth": 2.8e+17, "half": 2.9e+18}, "with_1e20_defects_per_cm3": {"fall_at_300_K_percent": 94, "added_thermal_resistivity_at_300_K_m_K_per_kW": 11, "conductivity_at_300_K_with_part_of_the_scattering_W_per_m_K": {"the change of mass alone": 176, "the change of the bonds alone": 97.1}, "other_conductivities_W_per_m_K": {"at 200 K": {"pure": 2620, "with_defects": 115}, "at 400 K": {"pure": 882, "with_defects": 73.6}, "at 600 K": {"pure": 435, "with_defects": 60.2}, "with boundaries that limit free paths to 20 nm, at 300 K": {"pure": 24.7, "with_defects": 15.2}, "with boundaries that limit free paths to 100 nm, at 300 K": {"pure": 111, "with_defects": 31.1}, "with boundaries that limit free paths to 1000 nm, at 300 K": {"pure": 617, "with_defects": 48.3}}, "below_which_half_of_the_heat_is_carried_by_relaxation_times_at_300_K": {"frequency_THz": {"pure": 5.7}, "free_path_nm": {"pure": 870}}, "mean_scattering_rates_of_phonons_at_300_K_per_ns": {"1.5 THz": {"by_the_defects": 1.6, "by_their_mass_alone": 0.29, "by_their_bonds_alone": 1.1, "in_the_pure_crystal": 3.8}, "2 THz": {"by_the_defects": 8.8, "by_their_mass_alone": 1.1, "by_their_bonds_alone": 4.0, "in_the_pure_crystal": 7.9}, "3 THz": {"by_the_defects": 150, "by_their_mass_alone": 11, "by_their_bonds_alone": 150, "in_the_pure_crystal": 8.1}, "4 THz": {"by_the_defects": 130, "by_their_mass_alone": 78, "by_their_bonds_alone": 130, "in_the_pure_crystal": 4.7}, "6 THz": {"by_the_defects": 97, "by_their_mass_alone": 30, "by_their_bonds_alone": 90, "in_the_pure_crystal": 3.8}, "8 THz": {"by_the_defects": 100, "by_their_mass_alone": 28, "by_their_bonds_alone": 91, "in_the_pure_crystal": 9.2}}}, "the_guest's_neighbours": [{"to": "3 As", "distance_Å": 2.5, "stretching_constant_eV_per_Å2": 14.1}, {"to": "3 B", "distance_Å": 2.71, "stretching_constant_eV_per_Å2": 2.3}, {"to": "1 As", "distance_Å": 2.93, "stretching_constant_eV_per_Å2": 3.4}], "B's_neighbours_in_the_pure_crystal": [{"to": "4 As", "distance_Å": 2.07, "stretching_constant_eV_per_Å2": 8.2}], "principal_stiffnesses_against_moving_that_atom_alone_eV_per_Å2": {"Y": [7.3, 23.8, 23.8], "B in the pure crystal": [16.8, 16.8, 16.8]}}, "HSE06": {"mean_conductivity_at_300_K_W_per_m_K": {"pure": 1620, "1e17 per cm³": 1550, "1e18 per cm³": 1150, "1e19 per cm³": 380, "1e20 per cm³": 90.4, "1e21 per cm³": 26.7}, "defects_per_cm3_that_lower_it_by": {"a tenth": 2.6e+17, "half": 2.6e+18}, "with_1e20_defects_per_cm3": {"fall_at_300_K_percent": 94, "added_thermal_resistivity_at_300_K_m_K_per_kW": 10, "conductivity_at_300_K_with_part_of_the_scattering_W_per_m_K": {"the change of mass alone": 191, "the change of the bonds alone": 102}, "other_conductivities_W_per_m_K": {"at 200 K": {"pure": 2810, "with_defects": 121}, "at 400 K": {"pure": 1010, "with_defects": 76.5}, "at 600 K": {"pure": 505, "with_defects": 62.8}, "with boundaries that limit free paths to 20 nm, at 300 K": {"pure": 25.3, "with_defects": 15.5}, "with boundaries that limit free paths to 100 nm, at 300 K": {"pure": 114, "with_defects": 31.9}, "with boundaries that limit free paths to 1000 nm, at 300 K": {"pure": 657, "with_defects": 49.7}}, "below_which_half_of_the_heat_is_carried_by_relaxation_times_at_300_K": {"frequency_THz": {"pure": 5.8}, "free_path_nm": {"pure": 960}}, "mean_scattering_rates_of_phonons_at_300_K_per_ns": {"1.5 THz": {"by_the_defects": 1.5, "by_their_mass_alone": 0.28, "by_their_bonds_alone": 1.0, "in_the_pure_crystal": 3.2}, "2 THz": {"by_the_defects": 8.3, "by_their_mass_alone": 1.0, "by_their_bonds_alone": 3.8, "in_the_pure_crystal": 6.8}, "3 THz": {"by_the_defects": 140, "by_their_mass_alone": 11, "by_their_bonds_alone": 150, "in_the_pure_crystal": 7.6}, "4 THz": {"by_the_defects": 130, "by_their_mass_alone": 76, "by_their_bonds_alone": 130, "in_the_pure_crystal": 4.7}, "6 THz": {"by_the_defects": 99, "by_their_mass_alone": 30, "by_their_bonds_alone": 91, "in_the_pure_crystal": 3.5}, "8 THz": {"by_the_defects": 100, "by_their_mass_alone": 25, "by_their_bonds_alone": 90, "in_the_pure_crystal": 8.4}}}, "the_guest's_neighbours": [{"to": "3 As", "distance_Å": 2.48, "stretching_constant_eV_per_Å2": 15.0}, {"to": "3 B"}, {"to": "1 As", "distance_Å": 2.94, "stretching_constant_eV_per_Å2": 3.3}], "B's_neighbours_in_the_pure_crystal": [{"to": "4 As", "distance_Å": 2.06, "stretching_constant_eV_per_Å2": 8.9}], "principal_stiffnesses_against_moving_that_atom_alone_eV_per_Å2": {"Y": [7.7, 24.2, 24.2], "B in the pure crystal": [17.8, 17.8, 17.8]}}, "PBEsol": {"mean_conductivity_at_300_K_W_per_m_K": {"pure": 1250, "1e17 per cm³": 1210, "1e18 per cm³": 951, "1e19 per cm³": 352, "1e20 per cm³": 86.6, "1e21 per cm³": 25.5}, "defects_per_cm3_that_lower_it_by": {"a tenth": 3.4e+17, "half": 3.5e+18}, "with_1e20_defects_per_cm3": {"fall_at_300_K_percent": 93, "added_thermal_resistivity_at_300_K_m_K_per_kW": 11, "conductivity_at_300_K_with_part_of_the_scattering_W_per_m_K": {"the change of mass alone": 183, "the change of the bonds alone": 97.9}, "other_conductivities_W_per_m_K": {"at 200 K": {"pure": 2250, "with_defects": 116}, "at 400 K": {"pure": 770, "with_defects": 73.2}, "at 600 K": {"pure": 382, "with_defects": 59.5}, "with boundaries that limit free paths to 20 nm, at 300 K": {"pure": 24.3, "with_defects": 15.0}, "with boundaries that limit free paths to 100 nm, at 300 K": {"pure": 108, "with_defects": 30.7}, "with boundaries that limit free paths to 1000 nm, at 300 K": {"pure": 569, "with_defects": 47.5}}, "below_which_half_of_the_heat_is_carried_by_relaxation_times_at_300_K": {"frequency_THz": {"pure": 5.4}, "free_path_nm": {"pure": 840}}, "mean_scattering_rates_of_phonons_at_300_K_per_ns": {"1.5 THz": {"by_the_defects": 1.9, "by_their_mass_alone": 0.33, "by_their_bonds_alone": 1.2, "in_the_pure_crystal": 3.5}, "2 THz": {"by_the_defects": 14, "by_their_mass_alone": 1.3, "by_their_bonds_alone": 4.9, "in_the_pure_crystal": 7.3}, "3 THz": {"by_the_defects": 100, "by_their_mass_alone": 15, "by_their_bonds_alone": 140, "in_the_pure_crystal": 6.9}, "4 THz": {"by_the_defects": 140, "by_their_mass_alone": 73, "by_their_bonds_alone": 130, "in_the_pure_crystal": 4.9}, "6 THz": {"by_the_defects": 91, "by_their_mass_alone": 24, "by_their_bonds_alone": 85, "in_the_pure_crystal": 4.0}, "8 THz": {"by_the_defects": 94, "by_their_mass_alone": 21, "by_their_bonds_alone": 85, "in_the_pure_crystal": 11}}}, "lowest_resonance": {"frequency_THz": 2.5}, "the_guest's_neighbours": [{"to": "3 As", "distance_Å": 2.49, "stretching_constant_eV_per_Å2": 13.8}, {"to": "3 B"}, {"to": "1 As", "distance_Å": 2.94, "stretching_constant_eV_per_Å2": 3.0}], "B's_neighbours_in_the_pure_crystal": [{"to": "4 As", "distance_Å": 2.07, "stretching_constant_eV_per_Å2": 8.4}], "principal_stiffnesses_against_moving_that_atom_alone_eV_per_Å2": {"Y": [7.6, 22.6, 22.6], "B in the pure crystal": [16.6, 16.6, 16.6]}}}, "structure": {"host": {"cell_in_Å": {"r²SCAN": {"a": 4.787}, "HSE06": {"a": 4.768}, "PBEsol": {"a": 4.778}}, "sites_in_r²SCAN": [["B", "4a", 0.0, 0.0, 0.0], ["As", "4c", 0.25, 0.25, 0.25]], "starting_structure": "a measured one from the Crystallography Open Database"}, "the_guest's_place_in_r²SCAN_as_fractions_of_the_cell": [0.878, 0.123, 0.121], "nearby_atoms_in_r²SCAN_in_Å_from_the_guest_with_x_along_a_and_y_in_the_plane_of_a_and_b": [["Y", 0.0, 0.0, 0.0], ["As", 2.2, 0.83, 0.84], ["As", -0.84, -2.2, 0.84], ["As", -0.84, 0.83, -2.2], ["B", -1.86, 1.85, -0.67], ["B", 0.67, 1.85, 1.86], ["B", -1.86, -0.68, 1.86], ["As", 1.69, -1.7, -1.69], ["As", -0.59, 3.01, 0.59], ["As", -3.01, 0.58, 0.59], ["As", -0.59, 0.58, 3.01], ["B", 0.6, 1.91, -3.1], ["B", 3.1, 1.91, -0.6], ["B", -1.91, -3.11, -0.6], ["B", -1.91, -0.61, -3.1], ["B", 3.1, -0.61, 1.92], ["B", 0.6, -3.11, 1.92]]}, "notes": {"on all the methods": ["These values are for this defect alone, spread at random, with no clusters or precipitates. The higher concentrations may be far more than the crystal can dissolve.", "In r²SCAN the guest has moved 1.0 Å off the site of the B that it replaces, so it isn't a plain substitution, and is more like an interstitial beside a vacancy.", "Spin–orbit coupling is left out.", "In r²SCAN, the added resistivity at 1e20 per cm³ changes by 6.2% without the finest mesh of wavevectors, by relaxation times, and by 0.73% if the second neighbours' own force constants come from the strain alone.", "In the small supercell, one k-point leaves a force of up to 0.29 eV/Å in r²SCAN on the structure that was relaxed with several. So the defect feels its periodic images strongly there, and the other methods' differences from r²SCAN are less sure.", "The pure crystal's own force constants and scattering rates were calculated once beforehand, in 80 core-hours, which the runs below leave out."]}, "run_times": ["r²SCAN relaxation in VASP, 2 runs (64 to 216 atoms): 292 to 993 s each on 32 vCPUs (AMD EPYC, Intel Xeon).", "r²SCAN relaxation in VASP (64 atoms): 57 s on 16 vCPUs (Intel Xeon).", "r²SCAN force constants in VASP (64 atoms): 946 s on 16 vCPUs (AMD EPYC).", "the change in the force constants, and the supercell's stability, 4 runs: 1 to 2 s each on 4 vCPUs (AMD EPYC, Intel Xeon).", "r²SCAN force constants in VASP, 3 runs (216 atoms): 857 to 1,388 s each on 32 vCPUs (AMD EPYC).", "the T-matrix, and the Boltzmann equation in phono3py, 3 runs: 306 to 497 s each on 16 vCPUs (AMD EPYC, Intel Xeon).", "the scattering's phase shifts, for any resonances, 3 runs: 100 to 111 s each on 16 vCPUs (AMD EPYC).", "HSE06 relaxation in VASP (64 atoms): 311 s on 16 vCPUs (AMD EPYC).", "HSE06 force constants in VASP (64 atoms): 2,273 s on 16 vCPUs (Intel Xeon).", "PBEsol relaxation in VASP (64 atoms): 53 s on 16 vCPUs (AMD EPYC).", "PBEsol force constants in VASP (64 atoms): 281 s on 16 vCPUs (Intel Xeon)."]}